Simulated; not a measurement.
{"material": "monolayer GeSe on RuAl(110)", "family": "contacts to monolayer semiconductors", "design": {"channel": "GeSe", "contact": "RuAl", "face": null}, "system": "monolayer GeSe on RuAl(110)", "channel": "GeSe", "contact": "RuAl", "contact_structure": "B2", "contact_face": "(110)", "method": "One unstrained sheet on a slab of the contact, relaxed in r²SCAN+rVV10 by our DFT code, with 0.1 eV of Gaussian smearing, from a structure that the learned potential PET-MAD had chosen and relaxed. The Fermi level and the electrostatic potential are from r²SCAN+rVV10 single points in our DFT code. The work of separation is from r²SCAN+rVV10 single points on the whole and its two parts, in our DFT code. The free sheet's HSE06 band edges, from our DFT code, with corrections for spin–orbit coupling and the k-mesh from r²SCAN+rVV10 in VASP 6.6.1 (our patched build), are placed by the electrostatic potential at the sheet's innermost atoms. The values are the cells' weighted mean.", "check_against_measurements": {"summary": "Against published spectra of 18 monolayers on clean conductors (such as those of Bruix et al.), hole barriers were 0.20 eV off (root mean square, and 0.64 at worst), and the change from one channel to another 0.13 eV off, while three monolayer transistors' electron barriers (Xing et al. and Liu et al.) were 0.16 to 0.63 eV under the calculated ones. The change from one contact to another is much less sure: in those spectra it was 0.23 eV off, no better than predicting no change (0.20), and in devices, mostly of thicker flakes that were calculated as one sheet, it was 0.34 eV off against 0.42, a gain that rests on one laboratory's series, with only 5 of 14 large calculated changes measured at half their size or more. One more measured contact gave no result, as its relaxation didn't settle. A later comparison, with one spectrum each of MoSSe, WSSe, PtTe₂, phosphorene, arsenene and PbI₂ (such as that of Sakano et al.), was worse: their hole barriers were 0.38 eV off (0.73 for phosphorene), and a change of channel 0.41 eV, against 0.73 for predicting none. Beyond those, only the dichalcogenides of Mo and W, PtSe₂, InSe and GaSe were compared. The other properties, the metallic compounds and most of the other contacts weren't.", "properties": {"electron barrier": {"bar": "missed, with an error of 0.23 eV in a change of contact in spectra, against 0.20 for predicting no change, though it met the bar in devices and, over all the spectra, for a change of channel", "least_change_taken_as_resolved": "0.45 eV"}, "hole barrier": {"bar": "missed, with an error of 0.23 eV in a change of contact in spectra, against 0.20 for predicting no change, though it met the bar in devices and, over all the spectra, for a change of channel", "least_change_taken_as_resolved": "0.45 eV"}}, "failed": {"a barrier's change between two contacts, against spectra": "an error in a change of 0.23 eV, against a bar of 0.40 and 0.20 for predicting no change, though it beat that against devices"}}, "limits": "This is an ideal, clean and static contact to an undoped sheet, unlike a metal that is evaporated straight onto one. The free sheet's edges are moved rigidly, which leaves out the contact's screening of the gap and the mixing of their states. Barriers read from transistors can be far lower. Only pure Fe, Co and Ni have spin, and no charge density wave is looked for, though a contact's free top layer can relax into one. The sheet can shift one thin slab's work function by up to about 0.3 eV.", "caution": "Some of these results are doubtful; see the notes after them.", "definitions": "The electron barrier is the sheet's conduction edge less the Fermi level, and the hole barrier the Fermi level less its valence edge. The spacing is between the two facing planes of atoms. Each element of the sheet's lower face counts as a plane of its own, and the spacing is to the mean height of whichever lies lower. The work of separation parts the two without letting either relax.", "free_sheet": {"structure": "puckered", "lattice_A": [3.768, 4.628], "ionisation_energy_eV": 5.114, "electron_affinity_eV": 3.244}, "values": {"electron_barrier_eV": 0.888, "hole_barrier_eV": 0.983, "work_function_of_slab_underside_eV": 4.833, "vacuum_level_change_on_adding_sheet_eV": -0.531, "rigid_work_of_separation_J_per_m2": 3.772, "spacing_between_outer_planes_A": 1.992}, "cells": [{"contact_thickness": "5 planes", "contact_strains": [0.0315, -0.036], "area_A2": 87.2, "weight": 0.5, "values": {"electron_barrier_eV": 0.872, "hole_barrier_eV": 0.998, "work_function_of_slab_underside_eV": 4.829, "vacuum_level_change_on_adding_sheet_eV": -0.562, "rigid_work_of_separation_J_per_m2": 3.81, "spacing_between_outer_planes_A": 1.98}, "largest_force_eV_per_A": 0.038, "structure_from_learned_potential": {"cell_A": [[-7.537, 4.628, 0.0], [-3.768, -9.256, 0.0], [0.0, 0.0, 28.264]], "symbols": ["Ge", "Ge", "Se", "Se", "Ge", "Ge", "Se", "Se", "Ge", "Ge", "Se", "Se", "Ge", "Ge", "Se", "Se", "Ge", "Ge", "Se", "Se", "Ru", "Ru", "Ru", "Ru", "Ru", "Ru", "Ru", "Al", "Al", "Al", "Al", "Al", "Al", "Al", "Ru", "Ru", "Ru", "Ru", "Ru", "Ru", "Ru", "Al", "Al", "Al", "Al", "Al", "Al", "Al", "Ru", "Ru", "Ru", "Ru", "Ru", "Ru", "Ru", "Al", "Al", "Al", "Al", "Al", "Al", "Al", "Ru", "Ru", "Ru", "Ru", "Ru", "Ru", "Ru", "Al", "Al", "Al", "Al", "Al", "Al", "Al", "Ru", "Ru", "Ru", "Ru", "Ru", "Ru", "Ru", "Al", "Al", "Al", "Al", "Al", "Al", "Al"], "positions_A": [[-12.712, -3.087, 17.457], [-10.944, -3.016, 21.248], [-12.967, -4.559, 21.264], [-11.731, -1.627, 19.318], [-13.081, 0.139, 17.518], [-11.694, 2.731, 20.267], [-13.666, 1.257, 19.617], [-11.016, 3.704, 18.017], [-9.654, -4.075, 17.475], [-7.808, -1.464, 19.894], [-9.51, -4.482, 19.837], [-8.547, -1.097, 17.439], [-10.347, 0.906, 17.527], [-7.845, 2.85, 20.124], [-9.872, 1.026, 19.914], [-7.879, 2.891, 17.507], [-5.612, 0.091, 17.377], [-2.696, 1.698, 19.631], [-6.158, 0.404, 19.683], [-4.428, 2.87, 17.421], [-0.085, 0.079, 15.843], [-4.834, 1.39, 15.514], [-2.196, -1.966, 15.911], [-6.984, -0.716, 15.614], [-4.271, -3.981, 15.582], [-9.109, -2.655, 15.646], [-6.385, -6.005, 15.813], [-3.975, -6.58, 15.325], [-8.893, -5.268, 15.262], [-2.484, 0.634, 15.278], [-7.246, 1.901, 15.34], [-4.584, -1.382, 15.32], [-9.402, 0.013, 15.237], [-6.726, -3.298, 15.332], [-5.114, -7.603, 13.328], [-6.191, 2.975, 13.328], [-3.499, -0.331, 13.328], [-8.344, 0.992, 13.328], [-5.652, -2.314, 13.328], [-2.961, -5.62, 13.328], [-7.806, -4.297, 13.328], [-5.383, -4.958, 13.346], [-10.228, -3.636, 13.346], [-7.537, -6.942, 13.346], [-1.077, -0.992, 13.346], [-5.922, 0.331, 13.346], [-3.23, -2.975, 13.346], [-8.075, -1.653, 13.346], [-6.46, -5.95, 11.213], [0.0, 0.0, 11.213], [-4.845, 1.322, 11.213], [-2.153, -1.983, 11.213], [-6.998, -0.661, 11.213], [-4.307, -3.967, 11.213], [-9.152, -2.644, 11.213], [-6.729, -3.306, 11.207], [-4.037, -6.611, 11.207], [-8.882, -5.289, 11.207], [-2.422, 0.661, 11.207], [-7.268, 1.983, 11.207], [-4.576, -1.322, 11.207], [-1.884, -4.628, 11.207], [-7.806, -4.297, 9.105], [-5.114, -7.603, 9.105], [-6.191, 2.975, 9.105], [-3.499, -0.331, 9.105], [-8.344, 0.992, 9.105], [-5.652, -2.314, 9.105], [-2.961, -5.62, 9.105], [-8.075, -1.653, 9.095], [-5.383, -4.958, 9.095], [-10.228, -3.636, 9.095], [-3.768, 2.314, 9.095], [-1.077, -0.992, 9.095], [-5.922, 0.331, 9.095], [-3.23, -2.975, 9.095], [-9.152, -2.644, 7.0], [-6.46, -5.95, 7.0], [0.0, 0.0, 7.0], [-4.845, 1.322, 7.0], [-2.153, -1.983, 7.0], [-6.998, -0.661, 7.0], [-4.307, -3.967, 7.0], [-1.884, -4.628, 7.009], [-6.729, -3.306, 7.009], [-4.037, -6.611, 7.009], [-8.882, -5.289, 7.009], [-2.422, 0.661, 7.009], [-7.268, 1.983, 7.009], [-4.576, -1.322, 7.009]]}, "structure_after_dft": {"cell_A": [[-7.537, 4.628, 0.0], [-3.768, -9.256, 0.0], [0.0, 0.0, 28.264]], "symbols": ["Ge", "Ge", "Se", "Se", "Ge", "Ge", "Se", "Se", "Ge", "Ge", "Se", "Se", "Ge", "Ge", "Se", "Se", "Ge", "Ge", "Se", "Se", "Ru", "Ru", "Ru", "Ru", "Ru", "Ru", "Ru", "Al", "Al", "Al", "Al", "Al", "Al", "Al", "Ru", "Ru", "Ru", "Ru", "Ru", "Ru", "Ru", "Al", "Al", "Al", "Al", "Al", "Al", "Al", "Ru", "Ru", "Ru", "Ru", "Ru", "Ru", "Ru", "Al", "Al", "Al", "Al", "Al", "Al", "Al", "Ru", "Ru", "Ru", "Ru", "Ru", "Ru", "Ru", "Al", "Al", "Al", "Al", "Al", "Al", "Al", "Ru", "Ru", "Ru", "Ru", "Ru", "Ru", "Ru", "Al", "Al", "Al", "Al", "Al", "Al", "Al"], "positions_A": [[-12.754, -3.114, 17.468], [-10.968, -2.904, 21.234], [-12.97, -4.45, 21.29], [-11.629, -1.535, 19.179], [-13.002, 0.064, 17.524], [-11.719, 2.725, 20.265], [-13.698, 1.217, 19.581], [-11.03, 3.668, 18.022], [-9.62, -4.088, 17.454], [-7.812, -1.486, 19.903], [-9.503, -4.36, 19.835], [-8.563, -1.091, 17.415], [-10.313, 0.881, 17.502], [-7.885, 2.885, 20.103], [-9.842, 1.09, 19.92], [-7.853, 2.902, 17.466], [-5.593, 0.047, 17.37], [-2.642, 1.794, 19.642], [-6.22, 0.436, 19.645], [-4.47, 2.899, 17.434], [-0.112, 0.121, 15.847], [-4.826, 1.377, 15.529], [-2.187, -1.997, 15.888], [-6.987, -0.724, 15.6], [-4.276, -3.983, 15.56], [-9.099, -2.664, 15.623], [-6.388, -6.033, 15.83], [-3.972, -6.572, 15.301], [-8.891, -5.269, 15.236], [-2.489, 0.631, 15.25], [-7.243, 1.9, 15.296], [-4.574, -1.388, 15.289], [-9.408, 0.012, 15.201], [-6.72, -3.31, 15.324], [-5.114, -7.603, 13.306], [-6.191, 2.975, 13.306], [-3.499, -0.331, 13.306], [-8.344, 0.992, 13.306], [-5.652, -2.314, 13.306], [-2.961, -5.62, 13.306], [-7.806, -4.297, 13.306], [-5.383, -4.958, 13.364], [-10.228, -3.636, 13.364], [-7.537, -6.942, 13.364], [-1.077, -0.992, 13.364], [-5.922, 0.331, 13.364], [-3.23, -2.975, 13.364], [-8.075, -1.653, 13.364], [-6.46, -5.95, 11.24], [0.0, 0.0, 11.24], [-4.845, 1.322, 11.24], [-2.153, -1.983, 11.24], [-6.998, -0.661, 11.24], [-4.307, -3.967, 11.24], [-9.152, -2.644, 11.24], [-6.729, -3.306, 11.191], [-4.037, -6.611, 11.191], [-8.882, -5.289, 11.191], [-2.422, 0.661, 11.191], [-7.268, 1.983, 11.191], [-4.576, -1.322, 11.191], [-1.884, -4.628, 11.191], [-7.806, -4.297, 9.106], [-5.114, -7.603, 9.106], [-6.191, 2.975, 9.106], [-3.499, -0.331, 9.106], [-8.344, 0.992, 9.106], [-5.652, -2.314, 9.106], [-2.961, -5.62, 9.106], [-8.075, -1.653, 9.136], [-5.383, -4.958, 9.136], [-10.228, -3.636, 9.136], [-3.768, 2.314, 9.136], [-1.077, -0.992, 9.136], [-5.922, 0.331, 9.136], [-3.23, -2.975, 9.136], [-9.152, -2.644, 7.019], [-6.46, -5.95, 7.019], [0.0, 0.0, 7.019], [-4.845, 1.322, 7.019], [-2.153, -1.983, 7.019], [-6.998, -0.661, 7.019], [-4.307, -3.967, 7.019], [-1.884, -4.628, 7.016], [-6.729, -3.306, 7.016], [-4.037, -6.611, 7.016], [-8.882, -5.289, 7.016], [-2.422, 0.661, 7.016], [-7.268, 1.983, 7.016], [-4.576, -1.322, 7.016]]}}, {"contact_thickness": "6 planes", "contact_strains": [0.0315, -0.036], "area_A2": 87.2, "weight": 0.5, "values": {"electron_barrier_eV": 0.903, "hole_barrier_eV": 0.967, "work_function_of_slab_underside_eV": 4.837, "vacuum_level_change_on_adding_sheet_eV": -0.5, "rigid_work_of_separation_J_per_m2": 3.734, "spacing_between_outer_planes_A": 2.004}, "largest_force_eV_per_A": 0.031, "structure_from_learned_potential": {"cell_A": [[-7.537, 4.628, 0.0], [-3.768, -9.256, 0.0], [0.0, 0.0, 30.479]], "symbols": ["Ge", "Ge", "Se", "Se", "Ge", "Ge", "Se", "Se", "Ge", "Ge", "Se", "Se", "Ge", "Ge", "Se", "Se", "Ge", "Ge", "Se", "Se", "Ru", "Ru", "Ru", "Ru", "Ru", "Ru", "Ru", "Al", "Al", "Al", "Al", "Al", "Al", "Al", "Ru", "Ru", "Ru", "Ru", "Ru", "Ru", "Ru", "Al", "Al", "Al", "Al", "Al", "Al", "Al", "Ru", "Ru", "Ru", "Ru", "Ru", "Ru", "Ru", "Al", "Al", "Al", "Al", "Al", "Al", "Al", "Ru", "Ru", "Ru", "Ru", "Ru", "Ru", "Ru", "Al", "Al", "Al", "Al", "Al", "Al", "Al", "Ru", "Ru", "Ru", "Ru", "Ru", "Ru", "Ru", "Al", "Al", "Al", "Al", "Al", "Al", "Al", "Ru", "Ru", "Ru", "Ru", "Ru", "Ru", "Ru", "Al", "Al", "Al", "Al", "Al", "Al", "Al"], "positions_A": [[-12.728, -3.126, 19.598], [-11.049, -2.879, 23.302], [-13.048, -4.409, 23.479], [-11.588, -1.618, 21.179], [-13.009, 0.008, 19.702], [-11.989, 2.378, 22.925], [-13.851, 1.134, 21.773], [-11.497, 3.68, 20.863], [-9.696, -4.057, 19.577], [-7.994, -1.526, 21.961], [-9.696, -4.499, 21.94], [-8.607, -1.083, 19.532], [-10.687, 1.659, 19.599], [-8.041, 2.907, 22.17], [-10.059, 1.078, 21.939], [-8.044, 2.941, 19.532], [-5.776, 0.14, 19.59], [-2.958, 1.285, 21.606], [-6.573, 0.545, 21.857], [-4.433, 2.9, 19.559], [-0.083, 0.095, 17.905], [-4.831, 1.333, 17.718], [-2.102, -1.966, 17.685], [-6.989, -0.729, 17.74], [-4.319, -3.921, 17.731], [-9.115, -2.657, 17.744], [-6.402, -6.013, 17.925], [-3.984, -6.564, 17.45], [-8.893, -5.278, 17.385], [-2.488, 0.619, 17.418], [-7.217, 1.874, 17.452], [-4.563, -1.34, 17.448], [-9.444, 0.05, 17.433], [-6.737, -3.308, 17.468], [-5.114, -7.603, 15.446], [-6.191, 2.975, 15.446], [-3.499, -0.331, 15.446], [-8.344, 0.992, 15.446], [-5.652, -2.314, 15.446], [-2.961, -5.62, 15.446], [-7.806, -4.297, 15.446], [-5.383, -4.958, 15.468], [-10.228, -3.636, 15.468], [-7.537, -6.942, 15.468], [-1.077, -0.992, 15.468], [-5.922, 0.331, 15.468], [-3.23, -2.975, 15.468], [-8.075, -1.653, 15.468], [-6.46, -5.95, 13.344], [0.0, 0.0, 13.344], [-4.845, 1.322, 13.344], [-2.153, -1.983, 13.344], [-6.998, -0.661, 13.344], [-4.307, -3.967, 13.344], [-9.152, -2.644, 13.344], [-6.729, -3.306, 13.321], [-4.037, -6.611, 13.321], [-8.882, -5.289, 13.321], [-2.422, 0.661, 13.321], [-7.268, 1.983, 13.321], [-4.576, -1.322, 13.321], [-1.884, -4.628, 13.321], [-7.806, -4.297, 11.203], [-5.114, -7.603, 11.203], [-6.191, 2.975, 11.203], [-3.499, -0.331, 11.203], [-8.344, 0.992, 11.203], [-5.652, -2.314, 11.203], [-2.961, -5.62, 11.203], [-8.075, -1.653, 11.234], [-5.383, -4.958, 11.234], [-10.228, -3.636, 11.234], [-3.768, 2.314, 11.234], [-1.077, -0.992, 11.234], [-5.922, 0.331, 11.234], [-3.23, -2.975, 11.234], [-9.152, -2.644, 9.118], [-6.46, -5.95, 9.118], [0.0, 0.0, 9.118], [-4.845, 1.322, 9.118], [-2.153, -1.983, 9.118], [-6.998, -0.661, 9.118], [-4.307, -3.967, 9.118], [-1.884, -4.628, 9.087], [-6.729, -3.306, 9.087], [-4.037, -6.611, 9.087], [-8.882, -5.289, 9.087], [-2.422, 0.661, 9.087], [-7.268, 1.983, 9.087], [-4.576, -1.322, 9.087], [-2.961, -5.62, 7.0], [-7.806, -4.297, 7.0], [-5.114, -7.603, 7.0], [-6.191, 2.975, 7.0], [-3.499, -0.331, 7.0], [-8.344, 0.992, 7.0], [-5.652, -2.314, 7.0], [-3.23, -2.975, 7.018], [-8.075, -1.653, 7.018], [-5.383, -4.958, 7.018], [-10.228, -3.636, 7.018], [-7.537, -6.942, 7.018], [-1.077, -0.992, 7.018], [-5.922, 0.331, 7.018]]}, "structure_after_dft": {"cell_A": [[-7.537, 4.628, 0.0], [-3.768, -9.256, 0.0], [0.0, 0.0, 30.479]], "symbols": ["Ge", "Ge", "Se", "Se", "Ge", "Ge", "Se", "Se", "Ge", "Ge", "Se", "Se", "Ge", "Ge", "Se", "Se", "Ge", "Ge", "Se", "Se", "Ru", "Ru", "Ru", "Ru", "Ru", "Ru", "Ru", "Al", "Al", "Al", "Al", "Al", "Al", "Al", "Ru", "Ru", "Ru", "Ru", "Ru", "Ru", "Ru", "Al", "Al", "Al", "Al", "Al", "Al", "Al", "Ru", "Ru", "Ru", "Ru", "Ru", "Ru", "Ru", "Al", "Al", "Al", "Al", "Al", "Al", "Al", "Ru", "Ru", "Ru", "Ru", "Ru", "Ru", "Ru", "Al", "Al", "Al", "Al", "Al", "Al", "Al", "Ru", "Ru", "Ru", "Ru", "Ru", "Ru", "Ru", "Al", "Al", "Al", "Al", "Al", "Al", "Al", "Ru", "Ru", "Ru", "Ru", "Ru", "Ru", "Ru", "Al", "Al", "Al", "Al", "Al", "Al", "Al"], "positions_A": [[-12.757, -3.167, 19.585], [-11.079, -2.73, 23.283], [-13.057, -4.275, 23.573], [-11.558, -1.582, 21.074], [-12.982, -0.017, 19.691], [-12.07, 2.293, 22.9], [-13.933, 1.09, 21.688], [-11.476, 3.648, 20.879], [-9.675, -4.068, 19.544], [-8.015, -1.467, 21.953], [-9.759, -4.419, 21.925], [-8.647, -1.029, 19.498], [-10.655, 1.595, 19.585], [-8.094, 3.016, 22.192], [-10.09, 1.052, 21.972], [-7.996, 2.909, 19.493], [-5.753, 0.096, 19.575], [-2.959, 1.238, 21.611], [-6.58, 0.577, 21.816], [-4.464, 2.919, 19.562], [-0.1, 0.107, 17.889], [-4.815, 1.315, 17.717], [-2.115, -1.947, 17.694], [-6.985, -0.75, 17.731], [-4.316, -3.932, 17.706], [-9.104, -2.668, 17.721], [-6.398, -6.048, 17.939], [-3.974, -6.565, 17.434], [-8.89, -5.284, 17.364], [-2.484, 0.623, 17.382], [-7.206, 1.858, 17.42], [-4.562, -1.344, 17.431], [-9.45, 0.055, 17.403], [-6.731, -3.32, 17.456], [-5.114, -7.603, 15.435], [-6.191, 2.975, 15.435], [-3.499, -0.331, 15.435], [-8.344, 0.992, 15.435], [-5.652, -2.314, 15.435], [-2.961, -5.62, 15.435], [-7.806, -4.297, 15.435], [-5.383, -4.958, 15.473], [-10.228, -3.636, 15.473], [-7.537, -6.942, 15.473], [-1.077, -0.992, 15.473], [-5.922, 0.331, 15.473], [-3.23, -2.975, 15.473], [-8.075, -1.653, 15.473], [-6.46, -5.95, 13.35], [0.0, 0.0, 13.35], [-4.845, 1.322, 13.35], [-2.153, -1.983, 13.35], [-6.998, -0.661, 13.35], [-4.307, -3.967, 13.35], [-9.152, -2.644, 13.35], [-6.729, -3.306, 13.322], [-4.037, -6.611, 13.322], [-8.882, -5.289, 13.322], [-2.422, 0.661, 13.322], [-7.268, 1.983, 13.322], [-4.576, -1.322, 13.322], [-1.884, -4.628, 13.322], [-7.806, -4.297, 11.218], [-5.114, -7.603, 11.218], [-6.191, 2.975, 11.218], [-3.499, -0.331, 11.218], [-8.344, 0.992, 11.218], [-5.652, -2.314, 11.218], [-2.961, -5.62, 11.218], [-8.075, -1.653, 11.233], [-5.383, -4.958, 11.233], [-10.228, -3.636, 11.233], [-3.768, 2.314, 11.233], [-1.077, -0.992, 11.233], [-5.922, 0.331, 11.233], [-3.23, -2.975, 11.233], [-9.152, -2.644, 9.126], [-6.46, -5.95, 9.126], [0.0, 0.0, 9.126], [-4.845, 1.322, 9.126], [-2.153, -1.983, 9.126], [-6.998, -0.661, 9.126], [-4.307, -3.967, 9.126], [-1.884, -4.628, 9.122], [-6.729, -3.306, 9.122], [-4.037, -6.611, 9.122], [-8.882, -5.289, 9.122], [-2.422, 0.661, 9.122], [-7.268, 1.983, 9.122], [-4.576, -1.322, 9.122], [-2.961, -5.62, 7.021], [-7.806, -4.297, 7.021], [-5.114, -7.603, 7.021], [-6.191, 2.975, 7.021], [-3.499, -0.331, 7.021], [-8.344, 0.992, 7.021], [-5.652, -2.314, 7.021], [-3.23, -2.975, 7.027], [-8.075, -1.653, 7.027], [-5.383, -4.958, 7.027], [-10.228, -3.636, 7.027], [-7.537, -6.942, 7.027], [-1.077, -0.992, 7.027], [-5.922, 0.331, 7.027]]}}], "notes_on_the_results": {"notes": ["in the first cell, the atoms of the sheet's two lowest planes lie from 1.89 to 3.70 Å over the contact's top plane, and the barriers are means over places that differ by up to 0.46 eV", "in the second cell, the atoms of the sheet's two lowest planes lie from 1.90 to 3.48 Å over the contact's top plane, and the barriers are means over places that differ by up to 0.35 eV", "a bond in the sheet has changed by over 10%, so the barriers only say where the free sheet's edges would lie"]}, "run_times": ["starting structure from the learned potential PET-MAD, 2 runs (90 to 104 atoms): 129 to 133 s each on 16 vCPUs (AMD EPYC, Intel Xeon).", "r²SCAN+rVV10 relaxation in our DFT code (90 atoms): 396 s on 16 vCPUs (Intel Xeon).", "r²SCAN+rVV10 single point in our DFT code, 2 runs (90 to 104 atoms): 116 to 135 s each on 60 vCPUs (AMD EPYC).", "r²SCAN+rVV10 single points on the whole and its two parts in our DFT code (90 atoms): 368 s on 16 vCPUs (Intel Xeon).", "r²SCAN+rVV10 relaxation in our DFT code (104 atoms): 185 s on 60 vCPUs (AMD EPYC).", "r²SCAN+rVV10 single points on the whole and its two parts in our DFT code (104 atoms): 221 s on 60 vCPUs (Intel Xeon)."]}